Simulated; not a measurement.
{"formula": "CaMg2Ir", "space_group": "Pnma", "property": "electric field gradients and quadrupole couplings", "method": {"name": "r²SCAN", "program": "dft", "known_error": "These runs use's own PAW data, which differ from the ground state's."}, "notes": ["The gradients are for atoms at rest. Vzz is the tensor's principal value of largest size. A coupling is the size of eQVzz/h, for the isotope's tabulated quadrupole moment Q (Stone, IAEA, INDC(NDS)-0833, 2021).", "Spin–orbit coupling is left out, which can move the gradients at and beside Ir. In our tests it moved some heavy elements' by next to nothing, and Bi's in Bi₂Se₃ by over half."], "caution": "Some of these results are doubtful; see the notes after them.", "structure": {"cell": {"a": 7.859, "b": 7.803, "c": 5.619}, "sites": [["Ca", "4c", 0.0329, 0.25, 0.0979], ["Mg", "8d", 0.1647, 0.0587, 0.606], ["Ir", "4c", 0.373, 0.25, 0.8867]], "relaxed_in": "r²SCAN", "starting_structure": "a guess, made by putting other elements into another crystal's structure, and relaxing or resizing it with learned potentials"}, "values": {"sites": {"Ca": {"Vzz_1e21_V_per_m2": 3.75, "asymmetry": 0.89, "isotope": "43Ca", "quadrupole_coupling_size_MHz": 3.7, "highest_NQR_line_MHz": 0.725}, "Mg": {"Vzz_1e21_V_per_m2": 2.44, "asymmetry": 0.75, "isotope": "25Mg", "quadrupole_coupling_size_MHz": 11.8, "highest_NQR_line_MHz": 3.25}, "Ir": {"Vzz_1e21_V_per_m2": 10.4, "asymmetry": 0.33, "Vzz_axis": "at 68° to its shortest bond (to Mg)", "isotope": "191Ir", "quadrupole_coupling_size_MHz": 205, "highest_NQR_line_MHz": 105}}}, "ground_state": {"method": "r²SCAN", "program": "dft", "energy_above_hull_meV_per_atom": 0, "magnetic_order": "none"}, "notes_on_the_results": {"notes": ["By Löwdin's projections in the DFT code, Ir's d orbitals hold 8.71 electrons, and dxy + dx²−y² − (dxz + dyz)/2 − dz² is 0.00, with z along the axis of Vzz. These counts move charge from anions to cations, so they compare only between sites with like neighbours, and to about 0.03 electron. A positive imbalance makes Vzz more positive, but uneven p orbitals, which aren't counted, often outweigh it.", "The gradient at Ir is less sure than the known error says.", "At Ca and Mg, a coarser mesh of k-points may change the gradient by up to a quarter, or by 0.04 × 10²¹ V/m² where it is small.", "Where the asymmetry is near 1, Vzz's sign and axis say little.", "The remaining notes are on the crystal's structure and ground state.", "Learned potentials relaxed some other structures of this formula and put them higher, and DFT didn't calculate them, so one may still be lower."]}, "run_times": {"this_property": ["r²SCAN single point with electric field gradients (16 atoms, 560 k-points): 2.9 min on 4 vCPUs (Intel Xeon).", "r²SCAN single point with electric field gradients on a coarser k-mesh as a check (16 atoms, 250 k-points): 33 s on 4 vCPUs (Intel Xeon).", "r²SCAN single point (16 atoms, 250 k-points): 14 s on 16 vCPUs (AMD EPYC).", "Together these used 17 vCPU-minutes."]}}